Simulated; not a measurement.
{"conductor": "Ir (fcc)", "boundary": "Σ5 (210)[001] symmetric tilt boundary", "disorientation_deg": 36.9, "guest": "Sc", "series": ["The resistance that guests add to the Σ5 (210)[001] symmetric tilt boundary of Ir (fcc)", "The resistance that Sc adds to conductors' grain boundaries"], "method": "Landauer transmission at zero bias between two semi-infinite perfect crystals, from plane-wave PAW DFT in our DFT code, in r²SCAN, PBEsol, LAK (the meta-GGA of Lebeda, Aschebrock and Kümmel) and PBEsol+SOC (with spin–orbit coupling), all on one structure. The junction's potential comes from a slab of 55 atoms, with about 15 Å or more of each crystal, k-points that span 38 Å or more, a Gaussian smearing of 0.1 eV and no search for lower electronic states. Each crystal's potential comes from a bulk run of its own. The plane waves fade out smoothly around 570 eV in r²SCAN, 330 eV in PBEsol, 570 eV in LAK and 330 eV in PBEsol+SOC. The conductance per area, G, is averaged over the electrons' energies at 300 K, with the atoms at rest, and is summed over 1,155 inequivalent k-points in r²SCAN, which the program refined. With G₁ and G₂ the perfect crystals' ballistic conductances, the specific resistance is 1/G − (1/G₁ + 1/G₂)/2, a formula that takes the arriving electrons' directions to be randomised. 1 fΩ m² is 10⁻¹⁵ Ω m². Those sizes and methods are of the cell with 6.05 guests per nm². The clean boundary has the same cutoffs, in its own repeat.", "structure_found_by": "The clean boundary is flat, ordered and at 0 K. 5,099 trials on interatomic potentials, ranked by the learned potential PET-MAD, proposed its forms. r²SCAN relaxed the best in a periodic bicrystal, whose boundaries are about 13 Å apart, and this is the lowest that ended soundly, or the simplest that ties with it. It was then set between two perfect crystals at r²SCAN's lattice, which were held at the offset of that bicrystal's grains, and r²SCAN relaxed the 18 Å between them again, in a slab with about 7 Å or more of each. At 1.21 guests per nm², a learned potential proposed the guest's sites, r²SCAN relaxed 7 of them, and the lowest sound one was taken. Each denser cell starts from that site in a smaller repeat, with no new search, so it needn't be the lowest form at its coverage, and whether it would form wasn't calculated. Every cell was relaxed as a bicrystal with guests at one of its two boundaries, whose grains could part and slide, and then between perfect crystals as the clean one was. The guests are an ordered array, and not a random one. The dilute guest had no moment over 0.1 μB, so no cell has spin.", "tests": "On 15 ordered grain boundaries in 11 conductors, 25 Å of each crystal in the slab changed the resistance by at most 0.5%. Relaxing a region about 10 Å thicker around each of those boundaries changed its resistance by at most 2%. As a second code, SIESTA with TBtrans repeated 200 of our smaller ordered boundaries in PBEsol, on the same structures and by the same formula. Of those, 95 had a guest, and 183 were drawn at random. It gave no result on 2 more. Our DFT code's whole resistance differed from SIESTA's by a median 1.3%, and by at most 20%. In seven null tests, in which the guest was the host's own atom in a shaken supercell, the resistance came within 1.5% of the clean boundary's, and our margin for a real change is twice that. Without the refined run, what the guests add in the main method moved by a median 0.2% of the clean boundary's resistance, and by at most 3%, in 51 cells of 19 cases. A null test at copper's coherent twin was then 3.6% off, so without that run the margin is 7% at a boundary that reflects under a tenth.", "lab_check": "We found no usable measurement of what a known amount of an impurity adds to a boundary's resistance. On elemental metals' clean boundaries this method missed its lab check, as in earlier studies, since real polycrystals resisted up to several times as much.", "the_dilute_site": {"about": "In r²SCAN, PBEsol and RPBE, on r²SCAN's structures, scaled to each method's lattice, at a fixed length and at 0 K. A negative energy favours the boundary over the guest's lowest site in the bulk. In 20 tests, twice the area moved such an energy by about 0.04 eV on average (3 to 6% of the mean size), and by 0.2 eV at most. The lab check above isn't of these energies.", "sort": "in place of Ir", "distance_from_the_boundary's_plane_A": 0.03, "segregation_energy_eV": {"r²SCAN": -0.77, "PBEsol": -0.81, "RPBE": -0.8}}, "by_coverage": [{"guests_per_nm2": 1.21, "guests'_spacing_along_their_rows_and_between_those_A": [8.6, 9.6], "doubts": ["Some of these results are doubtful; see the notes after them."], "results": {"r²SCAN": {"specific_resistance_fOhm_m2": 0.525, "conductance_per_fOhm_m2": 0.9874, "perfect_crystal's_ballistic_conductance_per_fOhm_m2": 2.05, "percent_of_channels_reflected": 51.9, "program's_estimate_of_the_k_sum's_error_in_the_conductance_percent": 0.8}, "PBEsol": {"specific_resistance_fOhm_m2": 0.511, "conductance_per_fOhm_m2": 1.005, "perfect_crystal's_ballistic_conductance_per_fOhm_m2": 2.07, "percent_of_channels_reflected": 51.3, "program's_estimate_of_the_k_sum's_error_in_the_conductance_percent": 0.8}, "LAK": {"specific_resistance_fOhm_m2": 0.558, "conductance_per_fOhm_m2": 0.9496, "perfect_crystal's_ballistic_conductance_per_fOhm_m2": 2.02, "percent_of_channels_reflected": 53.0, "program's_estimate_of_the_k_sum's_error_in_the_conductance_percent": 0.8}, "PBEsol+SOC": {"specific_resistance_fOhm_m2": 0.559, "conductance_per_fOhm_m2": 0.934, "perfect_crystal's_ballistic_conductance_per_fOhm_m2": 1.95, "percent_of_channels_reflected": 52.2, "program's_estimate_of_the_k_sum's_error_in_the_conductance_percent": 0.9}}, "clean_boundary's_specific_resistance_fOhm_m2": {"r²SCAN": 0.456, "PBEsol": 0.448, "LAK": 0.485, "PBEsol+SOC": 0.496}, "added_resistance_fOhm_m2": {"r²SCAN": 0.07, "PBEsol": 0.063, "LAK": 0.073, "PBEsol+SOC": 0.062}, "added_as_percent_of_the_clean": {"r²SCAN": 15, "PBEsol": 14, "LAK": 15, "PBEsol+SOC": 13}, "agreement": "All 4 methods with a value have it raise the resistance, by 13% to 15%.", "in_r²SCAN": {"guest's_neighbours_within_1.25_times_its_shortest_bonds_A": {"Ir": [2.86, 2.86, 2.87, 2.87, 2.87, 2.87, 2.88, 2.89, 2.89, 2.89, 2.9, 2.9]}, "widening_over_the_clean_boundary_A": 0.04, "grains'_slide_from_the_start_A": 0.02, "largest_change_in_a_distance_under_3.5_A_from_the_start_A": 0.01, "guest's_Bader_charge_e": 1.68}, "notes_on_the_results": {"doubts": ["In r²SCAN and PBEsol and LAK and PBEsol+SOC this cell or the clean one lacks the second, refined self-consistent run, so their difference is less sure."]}}, {"guests_per_nm2": 3.03, "guests'_spacing_along_their_rows_and_between_those_A": [4.7, 7.0], "doubts": ["Some of these results are doubtful; see the notes after them."], "results": {"r²SCAN": {"specific_resistance_fOhm_m2": 0.63, "conductance_per_fOhm_m2": 0.8939, "perfect_crystal's_ballistic_conductance_per_fOhm_m2": 2.05, "percent_of_channels_reflected": 56.4, "program's_estimate_of_the_k_sum's_error_in_the_conductance_percent": 0.8}, "PBEsol": {"specific_resistance_fOhm_m2": 0.612, "conductance_per_fOhm_m2": 0.912, "perfect_crystal's_ballistic_conductance_per_fOhm_m2": 2.06, "percent_of_channels_reflected": 55.8, "program's_estimate_of_the_k_sum's_error_in_the_conductance_percent": 0.8}, "LAK": {"specific_resistance_fOhm_m2": 0.664, "conductance_per_fOhm_m2": 0.8624, "perfect_crystal's_ballistic_conductance_per_fOhm_m2": 2.02, "percent_of_channels_reflected": 57.3, "program's_estimate_of_the_k_sum's_error_in_the_conductance_percent": 0.8}, "PBEsol+SOC": {"specific_resistance_fOhm_m2": 0.67, "conductance_per_fOhm_m2": 0.8469, "perfect_crystal's_ballistic_conductance_per_fOhm_m2": 1.96, "percent_of_channels_reflected": 56.7, "program's_estimate_of_the_k_sum's_error_in_the_conductance_percent": 0.8}}, "clean_boundary's_specific_resistance_fOhm_m2": {"r²SCAN": 0.456, "PBEsol": 0.448, "LAK": 0.485, "PBEsol+SOC": 0.496}, "added_resistance_fOhm_m2": {"r²SCAN": 0.175, "PBEsol": 0.164, "LAK": 0.179, "PBEsol+SOC": 0.174}, "added_as_percent_of_the_clean": {"r²SCAN": 38, "PBEsol": 37, "LAK": 37, "PBEsol+SOC": 35}, "agreement": "All 4 methods with a value have it raise the resistance, by 35% to 38%.", "in_r²SCAN": {"guest's_neighbours_within_1.25_times_its_shortest_bonds_A": {"Ir": [2.86, 2.86, 2.87, 2.87, 2.88, 2.88, 2.89, 2.89, 2.92, 2.92, 2.92, 2.92]}, "widening_over_the_clean_boundary_A": 0.12, "grains'_slide_from_the_start_A": 0.02, "largest_change_in_a_distance_under_3.5_A_from_the_start_A": 0.09, "guest's_Bader_charge_e": 1.69}, "notes_on_the_results": {"doubts": ["In r²SCAN and PBEsol and LAK and PBEsol+SOC this cell or the clean one lacks the second, refined self-consistent run, so their difference is less sure."]}}, {"guests_per_nm2": 6.05, "guests'_spacing_along_their_rows_and_between_those_A": [3.8, 4.3], "doubts": ["Some of these results are doubtful; see the notes after them."], "results": {"r²SCAN": {"specific_resistance_fOhm_m2": 0.933, "conductance_per_fOhm_m2": 0.7041, "perfect_crystal's_ballistic_conductance_per_fOhm_m2": 2.05, "percent_of_channels_reflected": 65.7, "program's_estimate_of_the_k_sum's_error_in_the_conductance_percent": 0.7}, "PBEsol": {"specific_resistance_fOhm_m2": 0.888, "conductance_per_fOhm_m2": 0.7287, "perfect_crystal's_ballistic_conductance_per_fOhm_m2": 2.06, "percent_of_channels_reflected": 64.7, "program's_estimate_of_the_k_sum's_error_in_the_conductance_percent": 0.7}, "LAK": {"specific_resistance_fOhm_m2": 0.996, "conductance_per_fOhm_m2": 0.6711, "perfect_crystal's_ballistic_conductance_per_fOhm_m2": 2.02, "percent_of_channels_reflected": 66.8, "program's_estimate_of_the_k_sum's_error_in_the_conductance_percent": 0.7}, "PBEsol+SOC": {"specific_resistance_fOhm_m2": 0.956, "conductance_per_fOhm_m2": 0.6815, "perfect_crystal's_ballistic_conductance_per_fOhm_m2": 1.96, "percent_of_channels_reflected": 65.2, "program's_estimate_of_the_k_sum's_error_in_the_conductance_percent": 0.8}}, "clean_boundary's_specific_resistance_fOhm_m2": {"r²SCAN": 0.456, "PBEsol": 0.448, "LAK": 0.485, "PBEsol+SOC": 0.496}, "added_resistance_fOhm_m2": {"r²SCAN": 0.477, "PBEsol": 0.44, "LAK": 0.511, "PBEsol+SOC": 0.46}, "added_as_percent_of_the_clean": {"r²SCAN": 105, "PBEsol": 98, "LAK": 105, "PBEsol+SOC": 93}, "agreement": "All 4 methods with a value have it raise the resistance, by 93% to 105%.", "in_r²SCAN": {"guest's_neighbours_within_1.25_times_its_shortest_bonds_A": {"Ir": [2.83, 2.83, 2.89, 2.89, 2.89, 2.89, 2.97, 2.97, 2.97, 2.97, 2.97, 2.97]}, "widening_over_the_clean_boundary_A": 0.26, "grains'_slide_from_the_start_A": 0.02, "largest_change_in_a_distance_under_3.5_A_from_the_start_A": 0.08, "guest's_Bader_charge_e": 1.7}, "notes_on_the_results": {"doubts": ["In r²SCAN and PBEsol and LAK and PBEsol+SOC this cell or the clean one lacks the second, refined self-consistent run, so their difference is less sure."]}}], "the_boundary": {"about": "In r²SCAN, for the clean boundary in the periodic bicrystal. A bond joins atoms within 3.28 Å. An atom is disturbed if its neighbours lie, as a root mean square, over a tenth of the shortest bond from their places in either grain.", "lattice_constants_A": [3.845, 3.845, 3.845], "energy_J_m2": 1.634, "excess_volume_A3_per_A2": 0.4, "repeat's_area_A2": 16.5, "the_boundary's_plane_is": "a mirror", "disturbed_atoms_per_nm2": 30.3, "net_bonds_missing_per_nm2": 18.2, "shortest_distances_A": {"bicrystal": {"Ir–Ir": 2.41}, "bulk": {"Ir–Ir": 2.72}}}, "structure_at_6.05_guests_per_nm2": {"guest's_place_among_the_atoms_between_counted_from_0": 10, "repeat_in_the_plane_A": [[3.845, 0.0, 0.0], [1.9225, 4.2988, 0.0]], "lower_crystal": {"fills_the_heights_below_A": 4.036, "vectors_A": [[-3.845, 0.0, 0.0], [-1.9225, -4.2988, 0.0], [-1.9225, -1.7195, 0.8598]], "atoms_A": [["Ir", 3.845, 1.32, 7.045]]}, "atoms_between_A": [["Ir", 3.845, 2.188, 4.454], ["Ir", 1.923, 0.46, 5.338], ["Ir", 1.922, 3.044, 6.182], ["Ir", 3.845, 1.333, 7.017], ["Ir", 3.845, 3.902, 7.909], ["Ir", 1.922, 2.183, 8.761], ["Ir", 3.845, 0.46, 9.603], ["Ir", 3.845, 3.033, 10.565], ["Ir", 1.922, 1.271, 11.302], ["Ir", 1.922, 3.894, 12.141], ["Sc", 3.844, 2.135, 13.394], ["Ir", 1.921, 3.893, 14.647], ["Ir", 1.921, 1.27, 15.487], ["Ir", 3.844, 3.032, 16.223], ["Ir", 3.844, 0.459, 17.186], ["Ir", 1.921, 2.182, 18.028], ["Ir", 3.844, 3.901, 18.88], ["Ir", 3.844, 1.332, 19.772], ["Ir", 1.921, 3.042, 20.607], ["Ir", 1.921, 0.458, 21.451], ["Ir", 3.844, 2.186, 22.335]], "upper_crystal": {"fills_the_heights_above_A": 22.753, "vectors_A": [[3.845, 0.0, 0.0], [1.9225, 4.2988, 0.0], [1.9225, 1.7195, 0.8598]], "atoms_A": [["Ir", 1.921, 3.038, 20.604]]}}, "run_times": ["r²SCAN relaxation between two leads, in our DFT code, 2 runs (37 atoms): 56 to 131 s each on 16 vCPUs (AMD EPYC, Intel Xeon 6975P-C).", "r²SCAN relaxation of a bicrystal and its third vector, in our DFT code (150 atoms): 227 s on 32 vCPUs (AMD EPYC).", "r²SCAN relaxation of a bicrystal and its third vector, in our DFT code (150 atoms): 14 s on one H100.", "r²SCAN relaxation between two leads, in our DFT code, 2 runs (74 to 185 atoms): 190 to 904 s each on 32 vCPUs (Intel Xeon).", "r²SCAN transmission in our DFT code, in which at least one calculation stopped for want of memory: 822 s on 32 vCPUs (Intel Xeon).", "r²SCAN transmission in our DFT code, 2 runs (110 to 275 atoms): 123 to 570 s each on one H100.", "PBEsol transmission in our DFT code (275 atoms): 7,389 s on 32 vCPUs (Intel Xeon).", "LAK transmission in our DFT code, in which at least one calculation stopped for want of memory: 491 s on 32 vCPUs (AMD EPYC).", "LAK transmission in our DFT code, 2 runs (110 to 275 atoms): 95 to 583 s each on one H100.", "PBEsol+SOC transmission in our DFT code, 3 runs (55 to 275 atoms): 147 to 3,224 s each on one H100.", "r²SCAN transmission in our DFT code, 2 runs (55 atoms): 413 to 1,092 s each on 16 vCPUs (AMD EPYC, Intel Xeon).", "PBEsol transmission in our DFT code, 2 runs (55 atoms): 471 to 478 s each on 16 vCPUs (AMD EPYC).", "LAK transmission in our DFT code, 2 runs (55 atoms): 448 to 938 s each on 16 vCPUs (AMD EPYC).", "PBEsol+SOC transmission in our DFT code (55 atoms): 3,460 s on 32 vCPUs (Intel Xeon).", "r²SCAN relaxation of a bicrystal and its third vector, in our DFT code, 4 runs (30 to 60 atoms): 53 to 151 s each on 16 vCPUs (AMD EPYC, Intel Xeon 6975P-C).", "PBEsol transmission in our DFT code (110 atoms): 82 s on one H100."]}